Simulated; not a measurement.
{"formula": "MnNiRuSn", "space_group": "F-43m", "property": "relaxed structure and formation energy", "method": {"name": "r²SCAN", "program": "dft", "known_error": "On magnetic metals in our tests, it missed measured formation enthalpies by 0.08 eV per atom and volumes by 2% on average. Its competing phases and elements may have used any of our builds. Put on one zero, their energies agreed within 0.13 meV per atom in nine of ten, but about one magnetic run in fifty ended in another state."}, "notes": ["A learned potential took the relaxation's first steps, and DFT finished it. No distortion of lower symmetry was looked for, except any that an order of spins or orbitals brings, so the crystal may be unstable against one.", "The values with spin–orbit coupling rest on a further run, with no atom moved and the spins started along c. All the others leave it out.", "The hull is built from a list of measured and predicted phases of these elements, in the same method. Most of those were relaxed by a learned potential and then loosely by DFT, which in a few left the potential's cell as it was.", "In our tests the cohesive energies of 22 transition metals missed by 0.4 eV per atom on average, and a compound carries its elements' errors in proportion.", "The states at the Fermi level are averaged over about 0.1 eV.", "Our list of phases has no other structure of this formula, so none was compared.", "r²SCAN puts grey tin, the reference for Sn, about 0.1 eV per atom too far below white tin, the metal (against the real difference in Mehl et al., arXiv:2010.07168). So a metal's formation energy can be about 0.1 eV too high for each Sn atom, as our fit to measured intermetallics also finds, with a wide scatter. That changes its energy above the hull only where elemental Sn is a competing phase.", "r²SCAN can give a metal moments that are too large, or that the real one lacks, and can choose the wrong order."], "values": {"formation_energy_eV_per_atom": -0.215, "energy_above_hull_meV_per_atom": 23, "cohesive_energy_eV_per_atom": 4.57, "band_gap_eV": 0.0, "states_at_fermi_level_per_eV_per_atom": 0.27, "unenhanced_sommerfeld_coefficient_mJ_per_K2_per_mol_of_atoms": 0.63, "density_g_per_cm3": 9.53, "volume_Å3_per_atom": 14.53, "magnetic_order": "ferromagnetic", "kind_of_order_is_decided_in_this_method": true, "net_moment_μB_per_formula_unit": 5.02, "formation_energy_with_spin_orbit_eV_per_atom": -0.212, "band_gap_with_spin_orbit_eV": 0.0, "states_at_fermi_level_with_spin_orbit_per_eV_per_atom": 0.28, "dimensions_of_bonding": 3, "is_polar": false, "nearest_neighbours_Å": {"Mn–Ni": 2.66, "Ni–Sn": 2.66, "Ru–Sn": 2.66}, "neighbours": {"Mn": "4 Ni at 2.66 Å, 4 Ru at 2.66 Å and 6 Sn at 3.07 Å", "Ni": "4 Mn at 2.66 Å, 4 Sn at 2.66 Å and 6 Ru at 3.07 Å", "Ru": "4 Sn at 2.66 Å, 4 Mn at 2.66 Å and 6 Ni at 3.07 Å", "Sn": "4 Ni at 2.66 Å, 4 Ru at 2.66 Å and 6 Mn at 3.07 Å"}, "lowest_mixture_of_other_formulas": [{"formula": "Ru2MnSn", "space_group": "Fm-3m", "share_of_atoms": 0.471, "formation_energy_eV_per_atom": -0.219, "structure_is_from": "the Materials Project"}, {"formula": "MnNi", "space_group": "Pm-3m", "share_of_atoms": 0.265, "formation_energy_eV_per_atom": -0.292, "structure_is_from": "the Materials Project"}, {"formula": "Ni6Sn5", "space_group": "C2/c", "share_of_atoms": 0.216, "formation_energy_eV_per_atom": -0.226, "structure_is_from": "our own calculations"}, {"formula": "Ru3Sn7", "space_group": "Im-3m", "share_of_atoms": 0.049, "formation_energy_eV_per_atom": -0.166, "structure_is_from": "the Materials Project"}], "energy_above_that_mixture_meV_per_atom": 23}, "measured": ["Measured on NiRuMnSn (alloy, L2_1-type with Ni/Ru disorder on 4c/4d, Fm-3m): saturation moment per atom 0.4425 μB (3 K, SQUID magnetisation)."], "structure": {"cell": {"a": 6.149}, "sites": [["Mn", "4a", 0, 0, 0], ["Ni", "4c", 0.25, 0.25, 0.25], ["Ru", "4d", 0.75, 0.75, 0.75], ["Sn", "4b", 0.5, 0.5, 0.5]], "relaxed_in": "r²SCAN", "before_relaxation": {"source": "a calculated one from the Open Quantum Materials Database", "space_group": "F-43m", "cell": {"a": 6.15}, "sites": [["Mn", "4a", 0, 0, 0], ["Ni", "4c", 0.25, 0.25, 0.25], ["Ru", "4d", 0.75, 0.75, 0.75], ["Sn", "4b", 0.5, 0.5, 0.5]]}}, "notes_on_the_results": {"notes": ["The formation energy is relative to antiferromagnetic δ-Mn (lower in r²SCAN than its usual form), ferromagnetic fcc Ni, hcp Ru and grey Sn."]}, "run_times": {"relaxation_and_ground_state": ["The learned potential PET-OMat, first guess at the structure, which DFT may not use (4 atoms): 10 s on 4 vCPUs (AMD EPYC).", "r²SCAN single point, 7 runs (spin-polarised): from 7 s (4 atoms, 6×6×6 k-mesh) to 34 s (8 atoms, 720 k-points) on 4 vCPUs (AMD EPYC), summing to 1.8 min.", "r²SCAN single point, 2 runs (16 atoms, 256 k-points, spin-polarised, light settings): 12 to 15 s each on 16 vCPUs (AMD EPYC).", "r²SCAN relaxation (4 atoms, 9×9×9 k-mesh, spin-polarised, 4 steps): 13 s on 4 vCPUs (AMD EPYC).", "r²SCAN relaxation, 3 runs (spin-polarised): from 11 s (4 atoms, 15×15×15 k-mesh, 4 steps) to 19 s (8 atoms, 360 k-points, 7 steps) on 16 vCPUs (AMD EPYC), summing to 41 s.", "r²SCAN single point with band energies (4 atoms, 15×15×15 k-mesh, bands at 132 k-points, spin-polarised): 26 s on 4 vCPUs (AMD EPYC).", "r²SCAN single point with density of states (4 atoms, 13×13×13 k-mesh, spin-polarised): 16 s on 4 vCPUs (AMD EPYC).", "r²SCAN+SOC single point with density of states (4 atoms, 13×13×13 k-mesh): 27 s on 16 vCPUs (AMD EPYC).", "Together these used 37 vCPU-minutes."]}}